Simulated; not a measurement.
{"formula": "NaGe3P3", "space_group": "Pmc2_1", "property": "relaxed structure and ground state", "method": {"name": "rVV10", "program": "VASP 6.6.1", "in_general": "The crystal is relaxed with density functional theory in VASP, a plane-wave PAW code, using rVV10, a nonlocal van der Waals functional, with spin. DFT starts from a learned potential's guess (PET-MAD or PET-OMat) where that lies near the starting structure, and from the starting structure too where the guess goes far. A few collinear magnetic orders are tried wherever a moment survives, and the relaxation keeps the starting symmetry unless such an order lowers it. All this is at 0 K, for perfectly ordered crystals, without zero-point energy, spin–orbit coupling or a Hubbard U. VASP gives the energies, forces and stresses, and our own optimiser moves the atoms and the cell, with the stress corrected for the finite cutoff."}, "values": {"volume_Å3_per_atom": 23.09, "density_g_per_cm3": 3.43, "formation_energy_eV_per_atom": -0.191, "band_gap_eV": 0.96, "least_direct_gap_eV": 1.31, "magnetic_order": "none"}, "structure": {"cell": {"a": 3.688, "b": 8.352, "c": 10.496}, "sites": [["Na", "2a", 0, 0.1331, 0], ["Ge", "2a", 0, 0.2013, 0.2803], ["Ge", "2a", 0, 0.4979, 0.8525], ["Ge", "2b", 0.5, 0.3104, 0.5866], ["P", "2a", 0, 0.2593, 0.7232], ["P", "2b", 0.5, 0.1209, 0.4193], ["P", "2b", 0.5, 0.4306, 0.9932]], "relaxed_in": "rVV10", "starting_structure": "a measured one from the Crystallography Open Database", "before_relaxation": {"space_group": "Pmc2_1", "cell": {"a": 3.628, "b": 8.407, "c": 10.332}, "sites": [["Na", "2a", 0, 0.13, 0], ["Ge", "2a", 0, 0.2058, 0.277], ["Ge", "2a", 0, 0.4969, 0.8549], ["Ge", "2b", 0.5, 0.3148, 0.588], ["P", "2a", 0, 0.2654, 0.7242], ["P", "2b", 0.5, 0.1288, 0.423], ["P", "2b", 0.5, 0.4323, 0.9948]]}}, "measured": ["Measured at 93 K: a = 3.628 Å, b = 8.407 Å and c = 10.332 Å (Feng et al., Dalton Transactions, 2011; COD 7017702). The relaxed volume is 2.6% larger. In the measured cell, the relaxed fractional coordinates put every atom within 0.08 Å of its measured place."], "notes_on_the_results": {"notes": ["Relaxed NaGe₃P₃: space group Pmc2_1, 14 atoms in the primitive cell, 23.09 Å³ per atom, 3.43 g/cm³", "Neighbours: Na has 5 P (2 at 2.94, 1 at 3.09 and 2 at 3.10 Å) and 1 Ge at 3.00 Å. Ge1 has 2 P at 2.45 Å, 1 Ge at 2.62 Å and 1 Na at 3.00 Å. Ge2 has 3 P (1 at 2.41 and 2 at 2.43 Å) and 1 Ge at 2.62 Å [GeP₃, with angles of 99°]. Ge3 has 4 P (1 at 2.36 and 3 at 2.37 Å) [GeP₄ tetrahedron, angles 102 to 114°]. P1 has 3 Ge (2 at 2.37 and 1 at 2.41 Å) and 1 Na at 3.09 Å. P2 and P3 have 3 Ge at 2.36 to 2.45 Å and 2 Na at 2.94 to 3.10 Å. The shortest Na–Na distance is 3.69 Å.", "Formation energy: −0.191 eV per atom, from bcc Na (space group Im-3m), Ge (space group Fd-3m) and black P (space group Cmce; measured enthalpies usually start from red P or else from white P, which lies higher).", "Magnetism: no moments survive from a start with parallel spins.", "Band gap (rVV10): 0.96 eV, indirect, from the zone-boundary point k = (0, 0.5, 0) to the zone-boundary point k = (0.5, 0, 0). The least direct gap is 1.31 eV, at a point near k = (0, 0, 0.41). Here k is in the reciprocal axes of the conventional cell."]}, "run_times": {"this_calculation": ["VASP, rVV10 single point, 2 runs (14 atoms): 54 s (16 k-points, spin-polarised, light settings) and 97 s (72 k-points) on 16 vCPUs (AMD EPYC).", "The learned potential PET-OMat, finite-difference Hessian to precondition DFT's relaxation, 2 runs (14 atoms): 9 s each on 4 vCPUs (AMD EPYC).", "VASP, rVV10 relaxation, 2 runs (14 atoms): 2.5 min (16 k-points, 4 steps) and 4.1 min (40 k-points, 3 steps) on 16 vCPUs (AMD EPYC).", "VASP, rVV10 single point with band energies (14 atoms, 36 k-points, bands at 133 k-points): 4.9 min on 16 vCPUs (AMD EPYC).", "Together these used 3.8 vCPU-hours."]}}